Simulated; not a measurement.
{"formula": "BaCa2Y6O12", "space_group": "P-6", "property": "Seebeck coefficient against doping and temperature", "of": {"carriers": "holes"}, "method": {"name": "Boltzmann equation at a constant relaxation time, on r²SCAN's bands with spin–orbit coupling", "program": "The DFT code and BoltzTraP2 26.3.1", "known_error": "In our only tests with gaps over 1 eV in r²SCAN, on three oxides and TiCoSb, whose gaps reach 2.2 eV, it fell short of all 14 measured coefficients, typically by a third. Our checks add no k-points between the lines that a note describes, so a value can occasionally be off by several times what they show, above all where many bands cross near an edge, as in a supercell."}, "notes": ["Each mass is that of one parabolic band with as many holes and the same conductivity or Seebeck coefficient.", "The values without an axis are for grains of all orientations side by side.", "While one sign of carrier conducts, the coefficient depends on how the relaxation time changes with energy, and not on its length. The second set of values has scattering in proportion to the density of states, which in doped crystals missed measurements by more, nearly always falling short, and sometimes had the wrong sign.", "Doping only moves the Fermi level in the static crystal's bands, which is crude at 10²¹ per cm³. Phonon drag and polarons are left out, and whether the crystal can be so doped or so heated isn't calculated.", "The remaining notes are on the crystal's structure and ground state.", "The gap in r²SCAN is typically 20 to 30% too narrow, by our tests."], "caution": "Some of these results are doubtful; see the notes after them.", "structure": {"cell": {"a": 10.207, "c": 3.379}, "sites": [["Ba", "1a", 0, 0, 0], ["Ca", "1c", "1/3", "2/3", 0], ["Ca", "1f", "2/3", "1/3", 0.5], ["Y", "3j", 0.0008, 0.3481, 0], ["Y", "3k", 0.3471, 0.3467, 0.5], ["O", "3j", 0.1125, 0.8051, 0], ["O", "3j", 0.5288, 0.3922, 0], ["O", "3k", 0.1315, 0.5261, 0.5], ["O", "3k", 0.2777, 0.0985, 0.5]], "relaxed_in": "r²SCAN", "starting_structure": "a calculated one from the Materials Project"}, "values": {"net_doping_per_cm3": [1e+18, 1e+19, 1e+20, 1e+21], "seebeck_coefficient_microvolt_per_K": {"300 K": [757, 558, 361, 171], "600 K": [820, 621, 423, 225], "900 K": [851, 653, 455, 256]}, "seebeck_coefficient_with_scattering_by_density_of_states_microvolt_per_K": {"300 K": [684, 486, 293, 127], "600 K": [780, 582, 384, 193], "900 K": [824, 626, 428, 232]}, "seebeck_coefficient_by_axis_microvolt_per_K": {"a": {"300 K": [753, 555, 358, 171], "600 K": [814, 616, 418, 219], "900 K": [842, 644, 445, 246]}, "c": {"300 K": [765, 567, 368, 172], "600 K": [832, 634, 435, 239], "900 K": [870, 672, 474, 276]}}, "conductivity_over_relaxation_time_1e18_per_ohm_m_s": {"300 K": [0.0045, 0.045, 0.44, 4.1], "600 K": [0.0034, 0.034, 0.34, 3.2], "900 K": [0.0026, 0.026, 0.26, 2.5]}, "conductivity_over_relaxation_time_by_axis_1e18_per_ohm_m_s": {"a": {"300 K": [0.0048, 0.048, 0.47, 4.3], "600 K": [0.0035, 0.035, 0.35, 3.3], "900 K": [0.0026, 0.026, 0.26, 2.5]}, "c": {"300 K": [0.0039, 0.039, 0.39, 3.8], "600 K": [0.0032, 0.031, 0.31, 3.0], "900 K": [0.0027, 0.027, 0.26, 2.6]}}, "fermi_level_below_the_valence_band_top_eV": {"300 K": [-0.16, -0.1, -0.04, 0.03], "600 K": [-0.38, -0.27, -0.15, -0.02], "900 K": [-0.63, -0.45, -0.27, -0.08]}, "conductivity_mass_in_electron_masses": {"300 K": [6.3, 6.3, 6.3, 6.8], "600 K": [8.3, 8.3, 8.4, 8.8], "900 K": [11, 11, 11, 11]}, "seebeck_mass_in_electron_masses": {"300 K": [7.7, 7.7, 7.7, 7.4], "600 K": [6.3, 6.3, 6.2, 6.0], "900 K": [5.3, 5.3, 5.3, 5.1]}, "highest_power_factor_over_relaxation_time_1e10_W_per_m_K2_s": {"300 K": 12, "600 K": 16, "900 K": 17}, "doping_at_that_power_factor_per_cm3": {"300 K": 1e+21, "600 K": 1e+21, "900 K": 1e+21}, "seebeck_coefficient_at_that_power_factor_microvolt_per_K": {"300 K": 171, "600 K": 225, "900 K": 256}, "gap_of_these_bands_eV": 3.6}, "ground_state": {"method": "r²SCAN", "program": "dft", "energy_above_hull_meV_per_atom": 39, "magnetic_order": "none"}, "notes_on_the_results": {"notes": ["The holes are so heavy that they may hop rather than move in bands, which the calculation assumes.", "The bands have a gap of 3.60 eV, against a gap of 3.61 eV without spin–orbit coupling.", "Within 0.3 eV of their top, the valence bands have maxima at Γ (one valley), at Γ (one valley, 0.03 eV lower), at Γ (one valley, 0.07 eV lower), at K (2 valleys, 0.20 eV lower) and further off at other points. Valleys with a barrier of under 15 meV between them count as one. Where two bands cross, the interpolation can make the crossing look like a valley.", "The sums count the calculated bands' states within 1.2 eV of the band edges, with BoltzTraP2's limit on the Fermi function's argument (fd._FD_XMAX) set to 60. For the second set, our script finds the mean squared velocity at each energy in bins of 0.005 meV, on up to eight randomly shifted k-meshes.", "BoltzTraP2 interpolated the bands from 310 k-points that symmetry leaves distinct, and misses further points near the edges by about 1 meV. The crystal's lattice planes lie up to 8.8 Å apart, so each k-point near a band edge was put on a line of 16 across the zone, at right angles to those planes. As a check, the sums were repeated with lines of half as many, with other random shifts. That changes the given tables of Seebeck coefficients and conductivities by 2% or less, with a coefficient's size taken as at least 86 μV/K and at most 500.", "The highest power factor is sought among the dopings of 10¹⁷ to 10²¹ per cm³ that give the coefficient the carriers' own sign, and leave the Fermi level within 0.5 eV of the gap. At 300, 600 and 900 K it is still rising at one of those limits."]}, "run_times": {"this_property": ["r²SCAN+SOC single point with band energies, 3 runs (21 atoms, 63 k-points): from 41 s (bands at 24 k-points) to 3.0 min (bands at 104 k-points) on 16 vCPUs (Intel Xeon), summing to 5.4 min.", "r²SCAN+SOC single point with band energies (21 atoms, 63 k-points, bands at 148 k-points): 5.0 min on 16 vCPUs (Intel Xeon).", "BoltzTraP2, band interpolation and Boltzmann transport, 2 runs (21 atoms, 38 bands): 43 s (310 irreducible k-points) and 44 s (218 irreducible k-points) on 4 vCPUs (AMD EPYC).", "BoltzTraP2, band interpolation and search for valleys (21 atoms, 38 bands, 168 irreducible k-points): 3 s on 4 vCPUs (AMD EPYC).", "Together these used 2.9 vCPU-hours."]}}